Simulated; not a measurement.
{"formula": "Ca2Rh4InAs3", "space_group": "P-4m2", "property": "Bader charges", "method": {"name": "r²SCAN, with Bader's analysis of the density", "program": "our DFT code", "known_error": "In our tests on over 100 crystals, our DFT code's and VASP's mean charges of an element differed by 0.01 e in the median, and by about 0.3 e at most, in perchlorates, where our DFT code's match a calculation with all the electrons."}, "notes": ["Sites are numbered by element in the order of the structure's list, and are given only where an element's atoms differ by 0.05 e or more.", "A Bader charge is not an oxidation state: in a salt it's usually smaller, and in an alloy it also counts how the atoms share the space.", "Our own script averages the atoms' charges, and gives any maximum of the density on a bond between two like atoms of a non-metal or metalloid to those atoms.", "Electrons between the atoms, as in an electride, count as an atom's unless the density has a maximum there."], "values": {"mean_charges_e": {"Ca": 1.43, "Rh": -0.59, "In": 0.56, "As": -0.35}, "charges_of_unlike_sites_e": {"Rh1": -0.34, "Rh2": -0.35, "Rh3": -0.83, "As1": -0.49, "As2": -0.29}, "mean_basin_volumes_Å3": {"Ca": 13.4, "Rh": 20.3, "In": 17.7, "As": 19.4}}, "structure": {"cell": {"a": 4.147, "c": 10.691}, "sites": [["Ca", "2g", 0, 0.5, 0.2435], ["Rh", "1a", 0, 0, 0], ["Rh", "1b", 0.5, 0.5, 0], ["Rh", "2g", 0, 0.5, 0.6494], ["In", "1c", 0.5, 0.5, 0.5], ["As", "1d", 0, 0, 0.5], ["As", "2g", 0, 0.5, 0.8707]], "relaxed_in": "r²SCAN", "starting_structure": "a calculated one from the Alexandria database"}, "ground_state": {"method": "r²SCAN", "program": "our DFT code", "energy_above_hull_meV_per_atom": 82, "magnetic_order": "none"}, "run_times": {"this_property": ["Our DFT code, r²SCAN single point with Bader charges (10 atoms, 486 k-points): 33 s on 4 vCPUs (AMD EPYC)."]}}